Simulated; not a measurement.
{"formula": "C11H11N3O7", "space_group": "P-1", "property": "refractive index and optical absorption", "method": {"name": "r²SCAN+rVV10 by independent particles, moved to HSE06's gap, without excitons, local fields, phonons or spin–orbit coupling", "program": "dft", "known_error": "In our tests on three crystals of molecules or rare-gas atoms the refractive index was 6 to 9% too high, partly because their relaxed cells are denser than the measured ones."}, "notes": ["Local fields, which are strong in a molecule or a molecular ion, would lower the index most along its bonds, and can halve the birefringence, though they hardly changed a carbonate's.", "The onsets rest on HSE06's gap, which is too narrow in such crystals, and leave out excitons, which lower a real edge and so take back much of that error, or reverse it. In our two tests, that gap lay 0.3 and 0.4 eV above the measured edge of absorption.", "Coordinates of k are in the reciprocal axes of the conventional cell.", "The remaining notes are on the crystal's structure and ground state.", "In a crystal of molecules, the gap in r²SCAN+rVV10 was typically 35 to 45% narrower than by G₀W₀ in our tests."], "caution": "Some of these results are doubtful; see the notes after them.", "structure": {"cell": {"a": 4.883, "b": 9.974, "c": 12.72, "alpha": 93.43, "beta": 101.84, "gamma": 95.11}, "sites": [["C", "2i", 0.06, 0.2709, 0.3675], ["C", "2i", 0.121, 0.728, 0.5513], ["C", "2i", 0.0984, 0.3172, 0.7809], ["C", "2i", 0.1583, 0.052, 0.8828], ["C", "2i", 0.1888, 0.1557, 0.3473], ["C", "2i", 0.251, 0.3772, 0.2429], ["C", "2i", 0.2421, 0.204, 0.7424], ["C", "2i", 0.2705, 0.0868, 0.7881], ["C", "2i", 0.2815, 0.3967, 0.8785], ["C", "2i", 0.3723, 0.2605, 0.2199], ["C", "2i", 0.3919, 0.232, 0.6536], ["H", "2i", 0.0965, 0.7184, 0.1956], ["H", "2i", 0.0502, 0.388, 0.7189], ["H", "2i", 0.1164, 0.9095, 0.9735], ["H", "2i", 0.165, 0.0678, 0.3921], ["H", "2i", 0.218, 0.5378, 0.5821], ["H", "2i", 0.2808, 0.4671, 0.2012], ["H", "2i", 0.2855, 0.5425, 0.985], ["H", "2i", 0.3682, 0.6141, 0.4821], ["H", "2i", 0.363, 0.8438, 0.4324], ["H", "2i", 0.3885, 0.0122, 0.7569], ["H", "2i", 0.4965, 0.2559, 0.1582], ["O", "2i", 0.0344, 0.1287, 0.932], ["O", "2i", 0.1484, 0.8296, 0.5005], ["O", "2i", 0.157, 0.4919, 0.9187], ["O", "2i", 0.2068, 0.9297, 0.9106], ["O", "2i", 0.4086, 0.3454, 0.62], ["O", "2i", 0.491, 0.87, 0.3803], ["O", "2i", 0.4744, 0.6254, 0.0851], ["N", "2i", 0.0915, 0.382, 0.3158], ["N", "2i", 0.2455, 0.6172, 0.538], ["N", "2i", 0.3428, 0.1503, 0.2722]], "relaxed_in": "r²SCAN+rVV10", "starting_structure": "a measured one from the Crystallography Open Database"}, "values": {"refractive_index_at_long_wavelengths": 1.69, "electronic_permittivity": 2.86, "refractive_index_at_589_nm": 1.73, "refractive_index_at_589_nm_by_polarisation": {"at 49° from a": 1.49, "at 43° from a": 1.8, "at 38° from b": 1.87}, "birefringence_at_long_wavelengths": 0.34, "birefringence_at_589_nm": 0.379, "abbe_number": 27, "onset_of_direct_absorption_at_1_per_μm_eV": 4.4, "onset_above_band_gap_eV": 0.53, "onset_of_direct_absorption_at_10_per_μm_eV": 4.83, "direct_absorption_at_589_nm_per_μm": 0, "efficiency_of_an_ideal_solar_cell_0.5_μm_thick_by_direct_absorption_percent": 0.0}, "ground_state": {"method": "r²SCAN+rVV10", "program": "dft", "energy_above_hull_meV_per_atom": 204, "magnetic_order": "none"}, "notes_on_the_results": {"notes": ["Every transition is moved up by 1.20 eV, which makes the least direct gap 3.87 eV, as in HSE06. That is also its band gap.", "The transition across r²SCAN+rVV10's least direct gap, at the zone-boundary point k = (0, 0, 0.5), is forbidden or nearly so: its Kane energy 2|p|²/m is under 0.01 eV. The first transition at that point whose mean Kane energy is 1 eV or more lies 1.28 eV higher.", "Direct absorption that is under 1 per μm, but can still matter in a thick piece, begins at the least direct gap of 3.87 eV.", "Some polarisation reaches 1 per μm at 4.08 eV, but from 4.16 to 4.31 eV none does, and only at 4.87 eV do they all. The first polarisation lies at 24° from a and the last at 47° from a, 30° apart. In between, the strongest absorption falls back to 0.57 per μm, at 4.29 eV.", "Up to 11 eV, the mean ε₂, smoothed by 0.1 eV, has peaks of 3.1 at 5.3 eV, 1.2 at 7.1 eV, 1.7 at 8.4 eV and 1.6 at 9.2 eV.", "A weaker band lies below the main absorption, and the onset at 1 per μm may be either's.", "The remaining notes are on the crystal's structure and ground state.", "Its volume ends 7% smaller than in the measured structure from which it began. The calculation leaves out thermal and zero-point expansion."]}, "run_times": {"this_property": ["HSE06 single point with band energies (64 atoms, 20 k-points, bands at 7 k-points): 42 s on 32 vCPUs (Intel Xeon).", "r²SCAN+rVV10 single point with independent-particle optics (64 atoms, 30 k-points, 262 bands, k·p interpolation between the k-points): 54 s on 16 vCPUs (Intel Xeon).", "r²SCAN+rVV10 single point with independent-particle optics (64 atoms, 30 k-points, 1 k-point for the optics, 88 empty bands): 23 s on 16 vCPUs (AMD EPYC).", "Together these used 43 vCPU-minutes."]}}